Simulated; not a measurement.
{"formula": "TaSeS2", "space_group": "Pnma", "property": "Bader charges", "method": {"name": "r²SCAN, with Bader's analysis of the density", "program": "our DFT code", "known_error": "In our tests on over 100 crystals, our DFT code's and VASP's mean charges of an element differed by 0.01 e in the median, and by about 0.3 e at most, in perchlorates, where our DFT code's match a calculation with all the electrons."}, "notes": ["Sites are numbered by element in the order of the structure's list, and are given only where an element's atoms differ by 0.05 e or more.", "A Bader charge is not an oxidation state: in a salt it's usually smaller, and in an alloy it also counts how the atoms share the space.", "Our own script averages the atoms' charges, and gives any maximum of the density on a bond between two like atoms of a non-metal or metalloid to those atoms.", "Electrons between the atoms, as in an electride, count as an atom's unless the density has a maximum there.", "The values leave out spin–orbit coupling."], "values": {"mean_charges_e": {"Ta": 2.06, "Se": -0.44, "S": -0.81}, "charges_of_unlike_sites_e": {"S1": -0.71, "S2": -0.91}, "mean_basin_volumes_Å3": {"Ta": 12.3, "Se": 28.7, "S": 24.7}}, "structure": {"cell": {"a": 10.714, "b": 3.364, "c": 10.05}, "sites": [["Ta", "4c", 0.0399, 0.25, 0.1748], ["Se", "4c", 0.3412, 0.25, 0.8252], ["S", "4c", 0.1032, 0.25, 0.728], ["S", "4c", 0.3773, 0.25, 0.5134]], "relaxed_in": "r²SCAN", "starting_structure": "a calculated one from the Alexandria database"}, "ground_state": {"method": "r²SCAN", "program": "our DFT code", "energy_above_hull_meV_per_atom": 92, "magnetic_order": "none"}, "run_times": {"this_property": ["Our DFT code, r²SCAN single point with Bader charges (16 atoms, 264 k-points): 20 s on 16 vCPUs (AMD EPYC)."]}}